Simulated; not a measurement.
{"formula": "Pd4SnGe", "space_group": "Pnma", "property": "electric field gradients and quadrupole couplings", "method": {"name": "r²SCAN", "program": "our DFT code", "known_error": "In our tests on 74 crystals, 83 quadrupole couplings of various elements lay typically 10% from the measured ones, and within 25% four times in five, though small ones can be far off."}, "notes": ["The gradients are for atoms at rest. Vzz is the tensor's principal value of largest size. A coupling is the size of eQVzz/h, for the isotope's tabulated quadrupole moment Q (Stone, IAEA, INDC(NDS)-0833, 2021). A site's number counts its element's sites in the structure's order.", "Spin–orbit coupling is left out, which can move the gradients at and beside Sn. In our tests it moved some heavy elements' by next to nothing, and Bi's in Bi₂Se₃ by over half."], "caution": "Some of these results are doubtful; see the notes after them.", "structure": {"cell": {"a": 6.892, "b": 3.487, "c": 16.105}, "sites": [["Pd", "4c", 0.0107, 0.25, 0.0664], ["Pd", "4c", 0.0529, 0.25, 0.7931], ["Pd", "4c", 0.1295, 0.25, 0.5511], ["Pd", "4c", 0.1277, 0.25, 0.3452], ["Sn", "4c", 0.2578, 0.25, 0.1885], ["Ge", "4c", 0.2517, 0.25, 0.9436]], "relaxed_in": "r²SCAN", "starting_structure": "a calculated one from the Alexandria database"}, "values": {"sites": {"Pd1": {"Vzz_1e21_V_per_m2": 4.63, "asymmetry": 0.73, "isotope": "105Pd", "quadrupole_coupling_size_MHz": 73.8, "highest_NQR_line_MHz": 20.4}, "Pd2": {"Vzz_1e21_V_per_m2": 2.05, "asymmetry": 0.99, "isotope": "105Pd", "quadrupole_coupling_size_MHz": 32.8, "highest_NQR_line_MHz": 8.68}, "Pd3": {"Vzz_1e21_V_per_m2": -2.86, "asymmetry": 0.34, "isotope": "105Pd", "quadrupole_coupling_size_MHz": 45.6, "highest_NQR_line_MHz": 13.4}, "Pd4": {"Vzz_1e21_V_per_m2": 3.23, "asymmetry": 0.92, "isotope": "105Pd", "quadrupole_coupling_size_MHz": 51.5, "highest_NQR_line_MHz": 13.8}, "Sn": {"Vzz_1e21_V_per_m2": 12.8, "asymmetry": 0.4}, "Ge": {"Vzz_1e21_V_per_m2": -2.57, "asymmetry": 0.54, "Vzz_axis": "at 51° to its shortest bond (to Pd)", "isotope": "73Ge", "quadrupole_coupling_size_MHz": 12.2, "highest_NQR_line_MHz": 1.98}}}, "ground_state": {"method": "r²SCAN", "program": "our DFT code", "energy_above_hull_meV_per_atom": 11, "magnetic_order": "none"}, "notes_on_the_results": {"notes": ["By Löwdin's projections, Ge's p orbital along the axis of Vzz holds 0.98 electrons, and the two across it 0.93 each on average. These counts move charge from anions to cations, so they compare only between sites with like neighbours, and to about 0.03 electron. In our tests an imbalance of under 0.2 electron followed the gradient poorly.", "The gradient at Pd1, Pd2, Pd3 and Pd4 is what is left of large parts that cancel. In our repeats of gradients over 0.3 × 10²¹ V/m² that passed our other checks, our DFT code's and VASP's sizes differed by over a quarter at 3 of 36 sites of Pd and 12 of 55 of Pt.", "At Pd1, Pd2, Pd3, Pd4 and Sn, a coarser mesh of k-points may change the gradient by up to a quarter, or by 0.04 × 10²¹ V/m² where it is small.", "Where the asymmetry is near 1, Vzz's sign and axis say little."]}, "run_times": {"this_property": ["Our DFT code, r²SCAN single point with electric field gradients, 2 runs (24 atoms): 48 s (252 k-points) and 1.7 min (504 k-points) on 16 vCPUs (Intel Xeon).", "Our DFT code, r²SCAN single point (24 atoms, 252 k-points): 65 s on 16 vCPUs (Intel Xeon).", "Together these used 57 vCPU-minutes."]}}